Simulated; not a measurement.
{"molecule": "Si(vinyl)4", "what": "The cross section and rate for the ionisation of tetravinylsilane by electrons, with its polarisability, in the gas", "formula": "C8H12Si", "ligands": {"vinyl": "vinyl"}, "about": "Each species is calculated as one molecule in vacuum, in its lowest form found. Molecules are chosen to fill series, and some have never been made.", "series": ["The ions of M(vinyl)4, in the gas", "The ions of SiX4, in the gas", "The ions of SiH₄₋ₙ(vinyl)ₙ, in the gas", "The ions of SiMe₄₋ₙ(vinyl)ₙ, in the gas", "The ions of Si(vinyl)ₙ, in the gas", "The ions of Si(vinyl)₄₋ₙFₙ, in the gas", "The ions of Si(vinyl)₄₋ₙClₙ, in the gas"], "method": {"structure": "The lowest form found of the neutral, a singlet, from starts that the learned potential OrbMol-v2 proposed. It was relaxed in ωB97X-D3(BJ), in PySCF.", "cross_section": "The binary-encounter-Bethe (BEB) model of Kim and Rudd (Phys. Rev. A 50, 3954), a formula with no fitted constant, on the binding and kinetic energies of Hartree–Fock orbitals from PySCF 2.15.1. Those are in def2-TZVP. The level with the largest share (74%) of the orbital that ωB97X-D3(BJ)'s ion lacks is moved to ωB97M-V's vertical ionisation energy, as is any that lies above that, and the others keep Hartree–Fock's energies, which are often too deep. The rates depend strongly on those levels, so they're rougher than the peak. It's the total over all the ions that a collision gives, but leaves out excitation followed by autoionisation. Orbitals of like energies are listed together. Atoms beyond Ne have that basis uncontracted, and SBKJC core potentials, after Huo and Kim (Chem. Phys. Lett. 319, 576). Ionisation from those cores is left out.", "on_G₀W₀'s_levels": "The same sum, on ωB97X-D3(BJ)'s orbitals in that basis, with their binding energies from PySCF's G₀W₀ (density-fitted, by analytic continuation), and with no level moved. Each estimates a band of the photoelectron spectrum, without spin–orbit coupling, though beyond about 20 eV a real band often breaks up into satellites. Levels that DFT puts deeper than 40 eV only keep DFT's energies, and are marked so. A level's make-up is Löwdin's, in the free atoms' orbitals.", "dipole_and_polarisability": "ωB97M-V without its VV10 term, in PySCF, with all electrons in x2c-TZVPPall and diffuse functions. The polarisability is the electronic part alone, from the dipole in small static fields."}, "checks_against_measurements": ["On 13 measured peak cross sections of main-group molecules (etchants, CO2 and halides of Si, Ga, Ge and Sn), BEB on Hartree–Fock's levels is off by a mean of 1.54 Å² (20.6%), and it misses the limits that were set beforehand (20% in values, 50% in their differences, and 85% of those with the right sign). Its mean signed error is -9.8%, and its largest is 3.71 Å². Its differences between related molecules are 38% off, and 10 of the 11 that are clearly not zero have the right sign. On those 13, BEB on G₀W₀'s levels is off by 22.7%, and misses the limits too. On 7 more (alcohols, oxides of nitrogen and C2H2), which are too few to judge, the two are off by 12.5% and 20.6%, or 16.1% and 19.5% with a rough value for SiMe4.", "The rates, and the cross sections away from the peak, aren't checked.", "On 240 measured photoelectron bands up to 20 eV, of 50 small closed-shell molecules with no metal (matched in order), G₀W₀ is off by a mean of 0.24 eV (1.6%) and at most 1.0 eV, which passes the limit of 3% that was set beforehand. On 58 measured first bands of closed shells, many with heavy atoms, G₀W₀ is off by a mean of 0.15 eV (1.3%) and at most 0.5 eV, which passes the limit of 3% that was set beforehand. Radicals' aren't checked.", "On 16 measured polarisabilities (of hydrides, halides, three metallocenes and OsO4), ωB97M-V is off by a mean of 0.31 Å³ (3.6%), which passes the limit of 6% that was set beforehand, as do its trends. It had no case like this one, so this counts as unchecked."], "vertical_ionisation_energy_eV": {"ωB97M-V": 9.65, "PBE0-D3(BJ)": 9.2, "r²SCAN-D4": 8.94, "B2GP-PLYP-D3(BJ)": 9.71, "CCSD(T)": 9.85}, "Hartree–Fock_orbitals_[binding_eV,kinetic_eV,electrons]": [[9.9, 27.1, 2, "moved to the ionisation energy"], [10.2, 26.8, 4], [10.3, 26.7, 2], [12.0, 29.4, 6], [14.1, 27.2, 2], [15.1, 33.2, 4], [15.3, 32.3, 2], [16.3, 32.3, 2], [17.0, 26.2, 6], [18.2, 24.7, 2], [20.9, 33.2, 6], [22.2, 28.7, 2], [27.8, 40.7, 6], [28.4, 36.7, 2], [305.4, 435.9, 16]], "BEB_cross_section_Å²": {"10 eV": 0.0539, "12 eV": 1.15, "15 eV": 3.66, "20 eV": 8.35, "30 eV": 15.4, "50 eV": 21.2, "70 eV": 22.2, "100 eV": 21.4, "200 eV": 16.7, "500 eV": 9.68, "1000 eV": 5.84}, "its_peak": {"eV": 71, "Å²": 22.2}, "BEB_rate_coefficient_for_Maxwellian_electrons_m³_per_s": {"kT = 2 eV": {"value": 6.2e-16, "with_the_methods'_highest_and_lowest_ionisation_energies": [6e-16, 7.1e-16]}, "kT = 3 eV": {"value": 4.9e-15, "with_the_methods'_highest_and_lowest_ionisation_energies": [4.8e-15, 5.3e-15]}, "kT = 5 eV": {"value": 3.1e-14, "with_the_methods'_highest_and_lowest_ionisation_energies": [3.1e-14, 3.3e-14]}, "kT = 10 eV": {"value": 1.6e-13, "with_the_methods'_highest_and_lowest_ionisation_energies": [1.6e-13, 1.6e-13]}}, "on_G₀W₀'s_levels": {"G₀W₀_levels_[binding_eV,kinetic_eV,electrons,make-up]": [[9.9, 29.9, 4, "92% C 2p"], [10.2, 28.9, 4, "94% C 2p"], [11.2, 29.1, 6, "62% C 2p, 22% H 1s"], [13.2, 27.7, 2, "51% C 2p, 42% H 1s"], [14.0, 33.4, 6, "67% C 2p, 24% H 1s"], [14.9, 32.9, 2, "70% C 2p, 22% H 1s"], [15.6, 26.6, 6, "68% C 2p, 25% H 1s"], [16.6, 25.4, 2, "64% C 2p, 22% H 1s"], [18.8, 34.0, 6, "33% C 2s, 31% H 1s"], [19.7, 29.0, 2, "36% C 2p, 29% C 2s"], [23.9, 41.4, 6, "65% C 2s"], [24.4, 36.6, 2, "64% C 2s"], [279.4, 435.4, 16, "99% C 1s", "DFT's"]], "BEB_cross_section_Å²": {"10 eV": 0.0169, "12 eV": 1.34, "15 eV": 4.19, "20 eV": 9.69, "30 eV": 17.6, "50 eV": 23.6, "70 eV": 24.6, "100 eV": 23.6, "200 eV": 18.3, "500 eV": 10.5, "1000 eV": 6.33}, "its_peak": {"eV": 69, "Å²": 24.6}, "BEB_rate_coefficient_for_Maxwellian_electrons_m³_per_s": {"kT = 2 eV": 6.9e-16, "kT = 3 eV": 5.6e-15, "kT = 5 eV": 3.5e-14, "kT = 10 eV": 1.8e-13}, "agreement": "Its first level, at 9.90 eV, is 3% above ωB97M-V's vertical ionisation energy. Its peak is 11% above that on Hartree–Fock's levels, and its rate at kT = 3 eV is 14% above theirs."}, "in_ωB97M-V": {"dipole_moment_D": 0.26, "mean_polarisability_Å³": 18.6}, "atoms_in_ωB97X-D3(BJ)_Å": "Si 0.000 0.000 0.000; C -2.277 1.319 1.034; C -1.065 0.816 1.296; H -2.704 1.280 0.024; H -2.897 1.792 1.806; H -0.689 0.884 2.326; C 2.492 1.026 -0.872; C 1.754 0.613 0.166; H 3.527 1.371 -0.757; H 2.091 1.035 -1.893; H 2.216 0.625 1.163; C -1.242 -0.481 -2.492; C -0.644 0.416 -1.699; H -1.631 -0.222 -3.484; H -1.371 -1.524 -2.177; H -0.549 1.448 -2.064; C -0.919 -2.463 1.047; C -0.034 -1.848 0.253; H -1.679 -1.896 1.599; H -0.930 -3.552 1.183; H 0.705 -2.465 -0.276", "run_times": ["ωB97X-D3(BJ) relaxations of a neutral species, with its vibrations, and its single points in four functionals and with spin–orbit coupling, and its ions at that structure, its Hartree–Fock orbitals and its dipole in small fields, in PySCF (21 atoms): 995 s on 8 vCPUs (AMD EPYC).", "ωB97X-D3(BJ) single points of a neutral and its cation, with the neutral's Hartree–Fock orbitals and G0W0 levels, in PySCF (21 atoms): 235 s on 8 vCPUs (AMD EPYC)."]}